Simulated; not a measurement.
{"formula": "Cu3Ga", "space_group": "Imm2", "property": "orbital make-up of the electronic states", "method": {"name": "r²SCAN, with Löwdin's projections of the states", "program": "our DFT code", "known_error": "In our tests on 61 crystals, our DFT code and VASP agreed within 0.05 eV on a centre and 1 point on a share nine times in ten, but another choice of orbitals often changes a share by 10 to 60% of itself, and typically moves a centre by 0.1 eV, or by 0.3 for an early metal's d and 0.7 for a metal's p."}, "notes": ["Our DFT code projects the states on free atoms' orbitals, made orthogonal by Löwdin's method, and our own script averages over energy, so counts and shares are approximate.", "A shell's centre is the mean energy of the middle 80% of its filled states, over all its element's atoms, and its marks are the means around their 10% and 90% points. Its count includes its share of the bonds, so a formally empty shell has one too.", "Energies are from the Fermi level, and states are counted down to −12 eV, or −17 for Ga 4s and Ga 4p. A shell may have gaps between its marks, so its centre is a mean and needn't be a level. Weight in a distant band can pull a mark far out, and the centre too.", "Densities of states are of both spins, and are converged to about 5%, except beside narrow peaks and in dips. Those at the Fermi level are averaged over about 0.1 eV, so beside a steep edge they take in its tail.", "The rest of the states lies in shells that aren't named, such as most elements' outer s, or in no orbital, as between the atoms. Most metals' empty p shells aren't projected on, so their neighbours' counts and shares take in part of that weight."], "caution": "The crystal's structure or ground state is in some doubt; see the notes after the results.", "values": {"filled_shells": {"Cu 3d": {"electrons_per_atom": 9.8, "centre_eV": -3.32, "lower_mark_eV": -4.7, "upper_mark_eV": -2.1}, "Ga 4s": {"electrons_per_atom": 1.2, "centre_eV": -7.34, "lower_mark_eV": -10.5, "upper_mark_eV": -1.5}, "Ga 4p": {"electrons_per_atom": 2.8, "centre_eV": -4.3, "lower_mark_eV": -8.2, "upper_mark_eV": -0.7}}, "states_at_the_fermi_level_per_eV_per_atom": 0.26, "mean_states_per_eV_per_atom_in_ranges_from_the_fermi_level": {"−1.5 to 0 eV": 0.33, "−0.3 to 0 eV": 0.28, "0 to 0.3 eV": 0.25, "0 to 1.5 eV": 0.23}, "shares_at_the_fermi_level_percent": {"Ga 4p": 34, "Cu 3d": 27, "Ga 4s": 7, "the rest": 31}, "states_at_the_fermi_level_per_eV_per_atom_of_its_element": {"Cu 3d": 0.094, "Ga 4s": 0.076, "Ga 4p": 0.36}}, "structure": {"cell": {"a": 2.728, "b": 8.307, "c": 4.309}, "sites": [["Cu", "2a", 0, 0, 0], ["Cu", "4d", 0, 0.2506, 0.3684], ["Ga", "2b", 0, 0.5, 0.9972]], "relaxed_in": "r²SCAN", "starting_structure": "a calculated one from the Alexandria database"}, "ground_state": {"method": "r²SCAN", "program": "our DFT code", "energy_above_hull_meV_per_atom": 32, "magnetic_order": "none"}, "notes_on_the_results": {"notes": ["Within 1.5 eV of the Fermi level the density of states, per eV and atom and averaged over about 0.1 eV, is highest (0.50) at the lower end of that range. Within 1.5 eV of the Fermi level it is lowest (0.18) at the upper end of that range.", "The remaining notes are on the crystal's structure and ground state.", "The crystal lies 32 meV per atom above another structure of this formula, one built by analogy with a form of Cu₃Al, in space group Pmmn."]}, "run_times": {"this_property": ["Our DFT code, r²SCAN single point with density of states (4 atoms, 14×14×14 k-mesh, 25×25×25 k-mesh for the density of states): 32 s on 16 vCPUs (Intel Xeon)."]}}